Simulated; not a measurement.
{"formula": "YRhO3", "space_group": "Pnma", "property": "lattice thermal conductivity", "of": {"temperature_K": 300}, "method": {"name": "the phonons' Boltzmann equation with three-phonon, four-phonon and isotope scattering, and wave-like tunnelling between branches, on forces from r²SCAN", "program": "The DFT code, phono3py 4.13 and FourPhonon 1.3, with our own scripts for the force constants", "known_error": "Our test against measurement left out runs that failed such a check."}, "notes": ["The crystal is taken as perfectly ordered, and any mixing of its elements on one kind of site, as in a solid solution, would usually lower the conductivity, and greatly if their masses differ widely.", "An element's sites are numbered in the order in which the structure lists them.", "Wavevectors q are in the reciprocal axes of the conventional cell.", "The remaining notes are on the crystal's structure and ground state.", "In our tests on compounds of Rh, Ir, Pd, Pt or Au with oxygen or a halogen, the gap in r²SCAN was typically 30 to 50% narrower than HSE06's, which may itself be too wide."], "caution": "Some of these results are doubtful; see the notes after them.", "values": {"conductivity_W_per_m_K": null}, "structure": {"cell": {"a": 5.751, "b": 7.586, "c": 5.227}, "sites": [["Y", "4c", 0.0836, 0.25, 0.4705], ["Rh", "4a", 0, 0, 0], ["O", "4c", 0.4489, 0.25, 0.6317], ["O", "8d", 0.1907, 0.5615, 0.6775]], "relaxed_in": "r²SCAN", "starting_structure": "a calculated one from the Materials Project"}, "ground_state": {"method": "r²SCAN", "program": "dft", "energy_above_hull_meV_per_atom": 0, "magnetic_order": "none"}, "notes_on_the_results": {"notes": ["The conductivity isn't settled, since the mesh of phonons is too coarse for it.", "The solution itself came to 5.31 W/(m K), as a mean over directions. That and the figures below may be far off, and count as no values. The force constants were fitted to the forces in 70 randomly displaced supercells, with Born charges found by perturbation theory with r²SCAN.", "By direction, the solution came to 7.03 W/(m K) along a, 4.64 along b and 4.24 along c.", "The heat capacity is 2.81 MJ/(m³ K). In displacements as large as classical thermal motion's, the cubic forces are 15% of the harmonic ones. The strongest bonds set that figure, which says little of a loosely held atom. Over all the modes, most of which carry little heat, the phonons' widths are on average 2.3% of their frequencies. Four-phonon collisions make 21% of the scattering of those that carry the heat.", "Half of the heat is carried by phonons below 77 cm⁻¹, and nine tenths below 259, in a spectrum that reaches 649. Half is carried by free paths of over 18 nm, in modes that hold 0.96% of the heat capacity. Half is carried by phonons that are faster than 3.3 km/s, and half by those that live longer than 5.0 ps. These medians follow whichever modes still carry the heat, so more scattering can raise them.", "By frequency, in steps of 50 cm⁻¹ from zero, the shares of the heat are 24, 37, 10, 12, 6, 3, 1, 1 and 2%, with 4% above 450. By branch, counted from the lowest at each wavevector, the first 6 carry 22, 17, 19, 4, 3 and 3%, and the other 54 together 32%.", "These are the 8 modes with the largest shares of the heat on this mesh of 315 wavevectors, each with its number of equivalent wavevectors, its frequency, speed and lifetime, and their joint share: branch 3 at q = (1/7, 0, 0), ×2, 60 cm⁻¹, 7.2 km/s, 35 ps, 8.1%; branch 1 at q = (1/7, 0, 1/9), ×4, 33 cm⁻¹, 3.3 km/s, 43 ps, 3.4%; branch 3 at q = (0, 0, 1/9), ×2, 43 cm⁻¹, 6.1 km/s, 20 ps, 2.6%; branch 3 at q = (1/7, 1/5, 0), ×4, 81 cm⁻¹, 6.3 km/s, 8.0 ps, 2.5%; branch 3 at q = (0, 1/5, 0), ×2, 56 cm⁻¹, 6.1 km/s, 12 ps, 2.1%; branch 1 at q = (0, 1/5, 1/9), ×4, 39 cm⁻¹, 3.3 km/s, 25 ps, 2.1%; branch 1 at q = (1/7, 1/5, 1/9), ×8, 41 cm⁻¹, 2.9 km/s, 16 ps, 1.9%; branch 1 at q = (1/7, 0, 0), ×2, 30 cm⁻¹, 3.5 km/s, 28 ps, 1.6%. The modes nearest Γ also stand for the longer waves that the mesh misses, so their shares, and those of the lowest frequencies, depend on the mesh. The four-phonon rates are sampled at random, so the lifetime and share of a mode that is scattered mostly that way can be far off.", "It would be 29% higher without four-phonon scattering, the same with one isotope of each element, and the same by relaxation times. Tunnelling between modes gives 9% of it, or 0.47 W/(m K), which is left out of the shares of the heat above. Our own correction for the longest sound waves, which phono3py's mesh samples poorly, gives 14% of the conductivity. In grains of 100 nm, whose walls scatter every phonon, it is 3.99 W/(m K), or 75% as much. That includes 0.47 W/(m K) of tunnelling, which was calculated again with the walls' scattering added to the modes' widths. Of the heat in those grains, tunnelling aside, half is carried below 105 cm⁻¹ and nine tenths below 371, and the lowest three branches carry 46%. With tunnelling, the conductivity within such a grain is 4.88 W/(m K) along a, 3.75 along b and 3.34 along c. Tunnelling isn't calculated again for the mean values without four-phonon scattering and with one isotope of each element, but is held at 0.47 W/(m K).", "By the fitted force constants, the lowest optical mode at Γ is 74 cm⁻¹, with 54% of its kinetic energy on Y, 26% on O (26% on O2) and 20% on Rh; and the lowest mode of the waves that double the cell, at q = (0, 1/2, 0), is 63 cm⁻¹, moving the atoms mostly along c, with 41% of its kinetic energy on Rh, 38% on Y and 21% on O (15% on O2). A mode can be low because its atoms are heavy, so these shares needn't show which atom is held most loosely.", "A separate calculation of its harmonic spectrum, by frozen waves, found no imaginary mode at its own wavevectors."]}, "run_times": {"this_property": ["Drawing of randomly displaced supercells: 2 s on 4 vCPUs (AMD EPYC).", "r²SCAN single point, 74 runs: from 11 s (60 atoms, 12 k-points) to 43 s (100 atoms, 18 k-points) on 16 vCPUs (AMD EPYC), summing to 26 min.", "r²SCAN DFPT permittivity and Born charges with their ground state (20 atoms, 96 k-points, further k-points of its own for the field's response): 32 s on 16 vCPUs (AMD EPYC).", "phono3py and FourPhonon, phonon Boltzmann transport with three-phonon scattering and randomly sampled four-phonon processes, after a fit of force constants to given forces (20 atoms, 315 three-phonon q-points): 4.5 min on 16 vCPUs (AMD EPYC).", "Together these used 8.2 vCPU-hours."]}}